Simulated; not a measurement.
{"formula": "CaGaF5", "space_group": "C2/c", "property": "lattice thermal conductivity", "of": {"temperature_K": 600}, "method": {"name": "the phonons' Boltzmann equation with three-phonon, four-phonon and isotope scattering, and wave-like tunnelling between branches, on forces from r²SCAN", "program": "The DFT code, phono3py 4.13 and FourPhonon 1.3, with our own scripts for the force constants", "known_error": "In our tests near 300 K, some in PBEsol, crystals that were too anharmonic for this method or had imaginary modes came out at 0.3 to 4 times the measured value."}, "notes": ["The crystal is taken as perfectly ordered, and any mixing of its elements on one kind of site, as in a solid solution, would usually lower the conductivity, and greatly if their masses differ widely.", "An element's sites are numbered in the order in which the structure lists them.", "Wavevectors q are in the reciprocal axes of the conventional cell.", "The remaining notes are on the crystal's structure and ground state.", "The gap of a halide in r²SCAN is typically 25 to 35% too narrow, by our tests."], "caution": "Some of these results are doubtful; see the notes after them.", "structure": {"cell": {"a": 8.915, "b": 6.408, "c": 7.56, "beta": 115.21}, "sites": [["Ca", "4e", 0, 0.4552, 0.25], ["Ga", "4a", 0, 0, 0], ["F", "4e", 0, 0.0739, 0.25], ["F", "8f", 0.0127, 0.2924, 0.9714], ["F", "8f", 0.2271, 0.0206, 0.6173]], "relaxed_in": "r²SCAN", "starting_structure": "a calculated one, made by putting other elements into a structure from the Materials Project or the Crystallography Open Database and relaxing it with the learned potential PET-OMat"}, "values": {"conductivity_W_per_m_K": null}, "ground_state": {"method": "r²SCAN", "program": "dft", "energy_above_hull_meV_per_atom": 0, "magnetic_order": "none"}, "notes_on_the_results": {"notes": ["The conductivity isn't settled, since at 600 K the calculated widths of its phonons are on average 15.0% of their frequencies, and we trust this perturbation theory only up to 8%. Without four-phonon scattering, whose calculated rates are unsure once they are so high, the mean width would be 7.0%. The fitted force constants give no imaginary phonon.", "The solution itself came to 1.62 W/(m K), as a mean over directions. That and the figures below may be far off, and count as no values. In our tests, crystals that were too anharmonic mostly came out at 0.4 to 0.9 times their measured conductivities, but CuI at 4 times. The force constants were fitted to the forces in 100 randomly displaced supercells, with Born charges found by perturbation theory with r²SCAN.", "By direction, the solution came to 1.85 W/(m K) along a, 1.33 along b and 1.67 along c.", "The heat capacity is 2.83 MJ/(m³ K). In displacements as large as classical thermal motion's, the cubic forces are 26% of the harmonic ones. The strongest bonds set that figure, which says little of a loosely held atom. Over all the modes, most of which carry little heat, the phonons' widths are on average 15.0% of their frequencies, and would be 7.0% without four-phonon scattering. Four-phonon collisions make 37% of the scattering of those that carry the heat.", "Half of the heat is carried by phonons below 83 cm⁻¹, and nine tenths below 320, in a spectrum that reaches 677. Half is carried by free paths of over 1.2 nm, in modes that hold 3.0% of the heat capacity. Half is carried by phonons that are faster than 2.9 km/s, and half by those that live longer than 0.45 ps. These medians follow whichever modes still carry the heat, so more scattering can raise them.", "By frequency, in steps of 50 cm⁻¹ from zero, the shares of the heat are 32, 24, 12, 4, 10, 6, 5, 2 and 1%, with 4% above 450. By branch, counted from the lowest at each wavevector, the first 6 carry 19, 18, 8, 4, 3 and 6%, and the other 36 together 41%.", "These are the 8 modes with the largest shares of the heat on this mesh of 630 wavevectors, each with its number of equivalent wavevectors, its frequency, speed and lifetime, and their joint share: branch 1 at q = (0, 1/9, 1/7), ×4, 29 cm⁻¹, 6.9 km/s, 4.7 ps, 5.4%; branch 2 at q = (0, 0, 1/7), ×2, 27 cm⁻¹, 7.5 km/s, 5.9 ps, 4.9%; branch 1 at q = (1/5, 1/9, −1/7), ×4, 32 cm⁻¹, 3.3 km/s, 5.2 ps, 1.5%; branch 2 at q = (1/5, 1/9, 0), ×4, 40 cm⁻¹, 5.6 km/s, 1.8 ps, 1.4%; branch 1 at q = (1/5, 1/9, 0), ×4, 27 cm⁻¹, 3.0 km/s, 5.7 ps, 1.4%; branch 1 at q = (0, 0, 1/7), ×2, 24 cm⁻¹, 3.5 km/s, 7.5 ps, 1.3%; branch 1 at q = (1/5, 0, −1/7), ×2, 25 cm⁻¹, 3.4 km/s, 7.0 ps, 1.3%; branch 2 at q = (0, 1/9, 0), ×2, 21 cm⁻¹, 3.6 km/s, 8.5 ps, 1.3%. The modes nearest Γ also stand for the longer waves that the mesh misses, so their shares, and those of the lowest frequencies, depend on the mesh. The four-phonon rates are sampled at random, so the lifetime and share of a mode that is scattered mostly that way can be far off.", "It would be 59% higher without four-phonon scattering, the same with one isotope of each element, and 1% lower by relaxation times, which treat every collision as resisting the flow. Tunnelling between modes gives 48% of it, or 0.78 W/(m K), which is left out of the shares of the heat above. Our own correction for the longest sound waves, which phono3py's mesh samples poorly, gives 5% of the conductivity. In grains of 100 nm, whose walls scatter every phonon, it is 1.56 W/(m K), or 96% as much. That includes 0.78 W/(m K) of tunnelling, which was calculated again with the walls' scattering added to the modes' widths. Of the heat in those grains, tunnelling aside, half is carried below 92 cm⁻¹ and nine tenths below 328, and the lowest three branches carry 42%. With tunnelling, the conductivity within such a grain is 1.75 W/(m K) along a, 1.29 along b and 1.63 along c. Tunnelling isn't calculated again for the mean values without four-phonon scattering and with one isotope of each element, but is held at 0.78 W/(m K).", "By the fitted force constants, the lowest optical mode at Γ is 40 cm⁻¹, with 100% of its kinetic energy on F (54% on F3 and 42% on F2); and the lowest mode of the waves that double the cell, at q = (1/2, 1/2, 0), is 26 cm⁻¹, with 100% of its kinetic energy on F (57% on F3 and 27% on F1). Under 40 cm⁻¹ the fit can be off by tens of cm⁻¹, and can hide a weak instability. A mode can be low because its atoms are heavy, so these shares needn't show which atom is held most loosely.", "At 600 K its phonons are strongly damped. Heat then also shifts their frequencies, which is left out, and can change the value by a third or more.", "A separate calculation of its harmonic spectrum, by frozen waves, found no imaginary mode at its own wavevectors."]}, "run_times": {"this_property": ["Drawing of randomly displaced supercells: 2 s on 4 vCPUs (AMD EPYC).", "r²SCAN single point, 72 runs: from 7 s (70 atoms, 4 k-points) to 17 s (70 atoms, 12 k-points) on 16 vCPUs (AMD EPYC), summing to 11 min.", "r²SCAN single point, 32 runs: from 9 s (42 atoms, 4 k-points) to 19 s (42 atoms, 2×2×2 k-mesh) on 4 vCPUs (AMD EPYC), summing to 7.8 min.", "r²SCAN DFPT permittivity and Born charges with their ground state (14 atoms, 60 k-points, further k-points of its own for the field's response): 12 s on 16 vCPUs (AMD EPYC).", "phono3py and FourPhonon, phonon Boltzmann transport with three-phonon scattering and randomly sampled four-phonon processes, after a fit of force constants to given forces (14 atoms, 630 three-phonon q-points): 6.5 min on 16 vCPUs (AMD EPYC).", "Together these used 5.3 vCPU-hours."]}}